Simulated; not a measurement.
{"formula": "CuGaTeSe", "space_group": "Cc", "property": "point defect", "of": {"defect": "Mg on Ga's site"}, "method": {"name": "r²SCAN+rVV10 supercell at one k-point, searched from several starting structures in PBEsol, corrected for its size, and set against HSE06's band edges", "program": "VASP 6.6.1, with our DFT code for the band edges and the permittivity, and pydefect 0.10.1 for the correction", "known_error": "Twenty-four acceptors' levels were 0.26 eV from measured ones on average, and mostly too deep; formation energies were 0.5 eV off for Schottky and Frenkel pairs, nearly all in halides, and a like calculation of neutral oxygen vacancies was 0.8 eV off."}, "notes": ["Charges from +1 to −1 were calculated, in a supercell of 48 atoms whose images lie 10.8 Å apart. There, at one mean-value k-point, away from Γ, VASP relaxed eight defect structures with PBEsol, and then, with r²SCAN+rVV10, the best at each charge that the defect held. A relaxation stops, often at its first step in the second functional, once it is predicted to gain under 4 meV more in the first or 8 meV in the second, and that gain is counted. One that runs out of steps may have up to 50 meV left. The size correction (after Kumagai and Oba) uses a static permittivity of 12.4 to 13.5 by axis.", "Only the nearest neighbours are listed, so longer bonds may be left out.", "The remaining notes are on the crystal's structure and ground state.", "r²SCAN+rVV10 puts Cu's and Ag's filled d levels too high, so such a compound's gap is typically 0.6 to 1.1 eV too narrow, and can close."], "structure": {"cell": {"a": 8.189, "b": 8.187, "c": 7.026, "beta": 125.01}, "sites": [["Cu", "4a", 0, 0.138, 0], ["Ga", "4a", 0.0242, 0.3854, 0.4995], ["Te", "4a", 0.1337, 0.1195, 0.7503], ["Se", "4a", 0.1417, 0.3725, 0.2492]], "relaxed_in": "r²SCAN+rVV10", "starting_structure": "a calculated one from the Open Quantum Materials Database"}, "values": {"host_band_gap_eV": 1.36, "stable_charges": [0, -1], "transition_levels": [{"charges": "0/-1", "above_valence_band_eV": 0.04, "below_conduction_band_eV": 1.32, "kind": "shallow acceptor"}], "formation_energy_with_fermi_level_at_valence_band_top_eV": {"0": 0.95, "-1": 0.99}, "formation_energy_with_fermi_level_in_mid_gap_eV": 0.31, "growth_for_these_energies": {"favours_the_defect": "most", "chemical_potentials_from_elements_at_0_K_eV": {"Mg": -2.37, "Ga": -1.02}, "in_equilibrium_with": ["the phases into which the crystal would decompose, in its place", "solid CuGaSe₂ from the Materials Project", "solid CuGaTe₂ from the Materials Project", "solid MgSe from the Materials Project", "solid Cu₂GaTe₃ from Alexandria"]}}, "ground_state": {"method": "r²SCAN+rVV10", "program": "our DFT code", "energy_above_hull_meV_per_atom": 14, "magnetic_order": "none"}, "notes_on_the_results": {"notes": ["Aligned by the mean electrostatic potential, HSE06's valence-band top lies 0.47 eV below r²SCAN+rVV10's, and its conduction-band bottom 0.23 eV above r²SCAN+rVV10's, whose gap is 0.67 eV with the supercell's settings. These values leave out spin–orbit coupling, which narrows the ground state's gap by 0.08 eV. Unless it is said below, a deep level stays put while those edges move, so its depth changes by that edge's shift.", "The level (0/−1) is shallow: no deeper state of its hole was found by a search that began in PBEsol, and a hydrogen-like model with a calculated band mass of 0.41 free-electron masses binds it by roughly 0.035 eV.", "At a charge of −1, it has 2 Se at 2.51 Å and 2 Te at 2.72 Å, where Ga had 2 Se at 2.45 Å and 2 Te at 2.62 Å.", "These energies put the crystal 14 meV per atom above its competing phases of other formulas, which is within the functional's error, so it is taken as level with them, which narrows the chemical potentials' range or fixes them.", "With the Fermi level less than 0.37 eV below the conduction-band bottom its energy is below zero, so it would form until it had pushed the Fermi level back."]}, "run_times": {"this_property": ["Our DFT code, r²SCAN single point, 2 runs (8 atoms): 7 s (60 k-points) and 16 s (200 k-points) on 4 vCPUs (AMD EPYC).", "Our DFT code, r²SCAN single point with band energies (8 atoms, 128 k-points, bands at 172 k-points): 19 s on 16 vCPUs (AMD EPYC).", "Our DFT code, r²SCAN single point with band energies (8 atoms, 128 k-points, bands at 5 k-points): 12 s on 4 vCPUs (AMD EPYC).", "Our DFT code, HSE06 single point with band energies (8 atoms, 75 k-points, bands at 2 k-points): 2.0 min on 16 vCPUs (AMD EPYC).", "Our DFT code, r²SCAN single point with band energies (8 atoms, 100 k-points, bands at 4 k-points): 14 s on 4 vCPUs (AMD EPYC).", "Our DFT code, r²SCAN DFPT Γ-point phonons, permittivity and Born charges with their ground state (8 atoms, 200 k-points, further k-points of its own for the field's response): 4.8 min on 16 vCPUs (AMD EPYC).", "pydefect, finite-size charge corrections, 7 runs: 2 to 3 s each on 4 vCPUs (AMD EPYC), summing to 16 s.", "Its runs, timed or not, include those on the perfect crystal, and any on an element, but not those behind its hull of competing phases."]}}